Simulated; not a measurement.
{"formula": "C13H12ClCuN9S", "space_group": "Cmc2_1", "property": "orbital make-up of the electronic states", "method": {"name": "r²SCAN+rVV10, with Löwdin's projections of the states", "program": "our DFT code", "known_error": "In our tests on 61 crystals, our DFT code and VASP agreed within 0.05 eV on a centre and 1 point on a share nine times in ten, but another choice of orbitals often changes a share by 10 to 60% of itself, and typically moves a centre by 0.1 eV, or by 0.3 for an early metal's d and 0.7 for a metal's p."}, "notes": ["Our DFT code projects the states on free atoms' orbitals, made orthogonal by Löwdin's method, and our own script averages over energy, so counts and shares are approximate.", "A shell's centre is the mean energy of the middle 80% of its filled states, over all its element's atoms, and its marks are the means around their 10% and 90% points. Its count includes its share of the bonds, so a formally empty shell has one too.", "Energies are from the valence-band top, and states are counted down to −12 eV. A shell may have gaps between its marks, so its centre is a mean and needn't be a level. Weight in a distant band can pull a mark far out, and the centre too.", "The shares of the highest filled and the lowest empty state are means over any states that are degenerate with them. Those within 0.3 eV can differ, since a flatter band nearby can outweigh that state.", "The rest of the states lies in shells that aren't named, such as most elements' outer s, or in no orbital, as between the atoms. Most metals' empty p shells aren't projected on, so their neighbours' counts and shares take in part of that weight.", "The remaining notes are on the crystal's structure and ground state.", "Without a U, the gap in r²SCAN+rVV10 of a compound with moments on an open d shell can be several times too narrow.", "r²SCAN+rVV10 can choose the wrong magnetic order, or give one to a crystal that really has none."], "caution": "Some of these results are doubtful; see the notes after them.", "structure": {"cell": {"a": 12.88, "b": 9.09, "c": 12.76}, "sites": [["Cu", "4a", 0, 0.1036, -0.0027], ["C", "4a", 0, 0.1588, 0.3088], ["C", "8b", 0.1359, 0.0947, 0.6541], ["C", "8b", 0.1414, 0.3374, 0.8699], ["C", "8b", 0.2096, 0.1792, 0.9759], ["C", "8b", 0.2083, 0.0652, 0.0525], ["C", "8b", 0.2411, 0.1045, 0.6691], ["C", "8b", 0.2471, 0.3541, 0.8645], ["N", "4a", 0, 0.0581, 0.367], ["N", "8b", 0.1161, 0.0116, 0.0809], ["N", "8b", 0.1186, 0.2275, 0.9397], ["N", "8b", 0.2111, 0.2473, 0.4319], ["N", "8b", 0.2145, 0.5023, 0.6044], ["H", "8b", 0.0759, 0.1585, 0.6906], ["H", "8b", 0.0827, 0.4008, 0.8301], ["H", "8b", 0.1341, 0.2642, 0.4482], ["H", "8b", 0.1365, 0.481, 0.5934], ["H", "8b", 0.2043, 0.0718, 0.3205], ["H", "8b", 0.2118, 0.3266, 0.2185], ["S", "4a", 0, 0.2989, 0.2291], ["Cl", "4a", 0, 0.3841, 0.5353]], "relaxed_in": "r²SCAN+rVV10", "starting_structure": "a measured one from the Crystallography Open Database"}, "values": {"filled_shells": {"Cu 3d": {"electrons_per_atom": 9.3, "centre_eV": -2.42, "lower_mark_eV": -4.8, "upper_mark_eV": -0.9}, "C 2p": {"electrons_per_atom": 2.6, "centre_eV": -5.69, "lower_mark_eV": -10.8, "upper_mark_eV": -1.1}, "N 2p": {"electrons_per_atom": 3.7, "centre_eV": -5.72, "lower_mark_eV": -10.8, "upper_mark_eV": -1.8}, "H 1s": {"electrons_per_atom": 0.6, "centre_eV": -7.71, "lower_mark_eV": -11.2, "upper_mark_eV": -5.4}, "S 3p": {"electrons_per_atom": 4.4, "centre_eV": -1.61, "lower_mark_eV": -5.5, "upper_mark_eV": -0.1}, "Cl 3p": {"electrons_per_atom": 5.7, "centre_eV": -1.59, "lower_mark_eV": -2.1, "upper_mark_eV": -1.3}}, "shares_within_0.3_eV_of_the_valence_band_top_percent": {"S 3p": 46, "N 2p": 23, "C 2p": 20, "Cu 3d": 7, "Cl 3p": 1, "the rest": 2}, "shares_within_0.3_eV_of_the_conduction_band_bottom_percent": {"Cu 3d": 61, "N 2p": 23, "C 2p": 3, "H 1s": 1, "the rest": 13}, "shares_of_the_highest_filled_state_percent": {"S 3p": 50, "N 2p": 22, "Cu 3d": 18, "C 2p": 6, "Cl 3p": 1, "the rest": 3}, "shares_of_the_lowest_empty_state_percent": {"Cu 3d": 61, "N 2p": 23, "C 2p": 3, "H 1s": 1, "the rest": 13}, "other_spins_edge_below_the_valence_band_top_eV": 0.1, "other_spins_edge_above_the_conduction_band_bottom_eV": 1.48, "top_and_bottom_have_opposite_spins": false}, "ground_state": {"method": "r²SCAN+rVV10", "program": "our DFT code", "energy_above_hull_meV_per_atom": 192, "magnetic_order": "ferromagnetic", "kind_of_order_is_decided_in_this_method": false}, "notes_on_the_results": {"notes": ["What a shell has below the lowest energy that is counted, as in the 2s bands of N, O and F, is left out, so its count can be short. That limit may run through a band here, so the marks and centres of C 2p, N 2p and H 1s may depend on it.", "The remaining notes are on the crystal's structure and ground state.", "The magnetic order is undecided, since the lowest states are too close to rank with confidence."]}, "run_times": {"this_property": ["Our DFT code, r²SCAN+rVV10 single point with density of states (74 atoms, 48 k-points, 320-point k-mesh for the density of states, spin-polarised): 13 min on 16 vCPUs (Intel Xeon)."]}}